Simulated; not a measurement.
{"formula": "MgZr2In5", "space_group": "Pbam", "property": "Bader charges", "method": {"name": "r²SCAN, with Bader's analysis of the density", "program": "our DFT code", "known_error": "In our tests on over 100 crystals, our DFT code's and VASP's mean charges of an element differed by 0.01 e in the median, and by about 0.3 e at most, in perchlorates, where our DFT code's match a calculation with all the electrons."}, "notes": ["Sites are numbered by element in the order of the structure's list, and are given only where an element's atoms differ by 0.05 e or more.", "A Bader charge is not an oxidation state: in a salt it's usually smaller, and in an alloy it also counts how the atoms share the space.", "Our own script averages the atoms' charges, and gives any maximum of the density on a bond between two like atoms of a non-metal or metalloid to those atoms.", "Electrons between the atoms, as in an electride, count as an atom's unless the density has a maximum there."], "values": {"mean_charges_e": {"Mg": 1.49, "Zr": 1.02, "In": -0.71}, "charges_of_unlike_sites_e": {"In1": -0.75, "In2": -0.62, "In3": -0.77}, "mean_basin_volumes_Å3": {"Mg": 6.8, "Zr": 18.6, "In": 26.1}}, "structure": {"cell": {"a": 6.266, "b": 12.534, "c": 4.447}, "sites": [["Mg", "2a", 0, 0, 0], ["Zr", "4h", 0.2345, 0.3699, 0.5], ["In", "2c", 0, 0.5, 0], ["In", "4g", 0.0093, 0.7543, 0], ["In", "4h", 0.235, 0.1186, 0.5]], "relaxed_in": "r²SCAN", "starting_structure": "a calculated one from the Alexandria database"}, "ground_state": {"method": "r²SCAN", "program": "our DFT code", "energy_above_hull_meV_per_atom": 10, "magnetic_order": "none"}, "run_times": {"this_property": ["Our DFT code, r²SCAN single point with Bader charges (16 atoms, 252 k-points): 16 s on 16 vCPUs (AMD EPYC)."]}}